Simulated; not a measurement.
{"formula": "PdPtS2", "space_group": "Pmmm", "property": "elastic stiffness", "method": {"name": "r²SCAN, from the stresses under strains of about 1% with the atoms relaxed, at 0 K", "program": "dft", "known_error": "In our tests of r²SCAN on semiconductors and insulators without moments, the bulk modulus was typically 6% from the measured one (167 crystals), and the shear modulus 4%, mostly too high (57)."}, "notes": ["The constants are the independent ones, in Voigt's notation, with x along a and y in the plane of a and b.", "The first three moduli are a polycrystal's, as Hill's means of Reuss's and Voigt's bounds, and they give the sound speeds and the Debye temperature. The hydrostatic bulk modulus is a single crystal's, in the limit of zero pressure. The minimum conductivity is Cahill's estimate of what vibrations alone would carry in the same solid fully disordered, at high temperature, and isn't the crystal's.", "An elastically stable crystal can still have unstable vibrations.", "The values leave out spin–orbit coupling.", "The remaining notes are on the crystal's structure and ground state.", "The ground state's two gaps alone don't show whether spin–orbit coupling has inverted the bands."], "caution": "Some of these results are doubtful; see the notes after them.", "values": {"bulk_modulus_GPa": 125, "shear_modulus_GPa": 28.3, "young_modulus_GPa": 78.9, "poisson_ratio": 0.4, "elastically_stable": true, "elastic_constants_GPa": {"C11": 166, "C12": 51.0, "C13": 110, "C22": 206, "C23": 114, "C33": 280, "C44": 17.8, "C55": 22.2, "C66": 10.2}, "density_g_per_cm3": 8.08, "hydrostatic_bulk_modulus_GPa": 117, "bulk_modulus_bounds_GPa": [117, 134], "shear_modulus_bounds_GPa": [21.4, 35.2], "universal_anisotropy_index": 3.4, "bulk_over_shear_modulus": 4.43, "young_moduli_along_x_y_z_GPa": [122, 160, 173], "linear_compressibilities_along_x_y_z_per_TPa": [4.78, 3.53, 0.25], "longitudinal_sound_speed_km_per_s": 4.49, "transverse_sound_speed_km_per_s": 1.87, "mean_sound_speed_km_per_s": 2.12, "debye_temperature_K": 237, "minimum_lattice_thermal_conductivity_W_per_m_K": 0.65}, "structure": {"cell": {"a": 3.497, "b": 3.496, "c": 6.142}, "sites": [["Pd", "1a", 0, 0, 0], ["Pt", "1h", 0.5, 0.5, 0.5], ["S", "2s", 0.5, 0, 0.2523]], "relaxed_in": "r²SCAN", "starting_structure": "a calculated one from the Open Quantum Materials Database"}, "ground_state": {"method": "r²SCAN", "program": "dft", "energy_above_hull_meV_per_atom": 3, "magnetic_order": "none"}, "notes_on_the_results": {"notes": ["The crystal is so anisotropic that its polycrystal's shear modulus, and what follows from that, is only a rough guide.", "The remaining notes are on the crystal's structure and ground state.", "In r²SCAN, a gap as narrow as this crystal's is often half the real one, or less."]}, "run_times": {"this_property": ["r²SCAN relaxation in a fixed cell for the elastic constants, 6 runs (4 atoms, 5,292 k-points): from 52 s (2 steps) to 65 s (3 steps) on 16 vCPUs (AMD EPYC), summing to 6.0 min."]}}